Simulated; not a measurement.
{"formula": "Y2Mo2Ge2C", "space_group": "C2/m", "property": "electric field gradients and quadrupole couplings", "method": {"name": "r²SCAN", "program": "dft", "known_error": "In our tests on 74 crystals, 83 quadrupole couplings of various elements lay typically 10% from the measured ones, and within 25% four times in five, though small ones can be far off."}, "notes": ["The gradients are for atoms at rest. Vzz is the tensor's principal value of largest size. A coupling is the size of eQVzz/h, for the isotope's tabulated quadrupole moment Q (Stone, IAEA, INDC(NDS)-0833, 2021)."], "caution": "Some of these results are doubtful; see the notes after them.", "values": {"sites": {"Y": {"Vzz_1e21_V_per_m2": 2.43, "asymmetry": 0.13}, "Mo": {"Vzz_1e21_V_per_m2": -10.9, "asymmetry": 0.32, "isotope": "95Mo", "quadrupole_coupling_size_MHz": 5.78, "highest_NQR_line_MHz": 1.7}, "Ge": {"Vzz_1e21_V_per_m2": 8.69, "asymmetry": 0.3, "Vzz_axis": "at 56° to its shortest bond (to Mo)", "isotope": "73Ge", "quadrupole_coupling_size_MHz": 41.2, "highest_NQR_line_MHz": 6.81}, "C": {"Vzz_1e21_V_per_m2": -3.06, "asymmetry": 0.48}}}, "structure": {"cell": {"a": 11.086, "b": 3.843, "c": 7.174, "beta": 124.09}, "sites": [["Y", "4i", 0.4289, 0, 0.7096], ["Mo", "4i", 0.2041, 0, 0.078], ["Ge", "4i", 0.1375, 0, 0.6604], ["C", "2a", 0, 0, 0]], "relaxed_in": "r²SCAN", "starting_structure": "a calculated one from the Alexandria database"}, "ground_state": {"method": "r²SCAN", "program": "dft", "energy_above_hull_meV_per_atom": 0, "magnetic_order": "none"}, "notes_on_the_results": {"notes": ["By Löwdin's projections, Ge's p orbital along the axis of Vzz holds 0.92 electrons, and the two across it 1.09 each on average. These counts move charge from anions to cations, so they compare only between sites with like neighbours, and to about 0.03 electron. In our tests an imbalance of under 0.2 electron followed the gradient poorly.", "At Y, Mo and C, a coarser mesh of k-points may change the gradient by up to a quarter, or by 0.04 × 10²¹ V/m² where it is small."]}, "run_times": {"this_property": ["r²SCAN single point with electric field gradients, 2 runs (7 atoms): 14 s (1,600 k-points) and 28 s (3,630 k-points) on 16 vCPUs (AMD EPYC).", "r²SCAN single point (7 atoms, 756 k-points): 12 s on 16 vCPUs (AMD EPYC).", "Together these used 14 vCPU-minutes."]}}